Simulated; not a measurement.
{"formula": "Dy5S7", "space_group": "C2/m", "property": "Bader charges", "method": {"name": "r²SCAN, with Bader's analysis of the density", "program": "our DFT code", "known_error": "In our tests on ten compounds of lanthanides with 4f in the core, our DFT code's charge on the lanthanide was 0.03 to 0.08 e higher than VASP's, and no other element's differed by more."}, "notes": ["Sites are numbered by element in the order of the structure's list, and are given only where an element's atoms differ by 0.05 e or more.", "A Bader charge is not an oxidation state: in a salt it's usually smaller, and in an alloy it also counts how the atoms share the space.", "Our own script averages the atoms' charges, and gives any maximum of the density on a bond between two like atoms of a non-metal or metalloid to those atoms.", "Electrons between the atoms, as in an electride, count as an atom's unless the density has a maximum there.", "The remaining notes are on the crystal's structure and ground state.", "Dy is calculated as trivalent, with its 4f electrons held in the core, so their moment and levels are left out. Its PAW file is pslibrary's, regenerated with an added f projector that was set by agreement with VASP."], "values": {"mean_charges_e": {"Dy": 1.91, "S": -1.37}, "charges_of_unlike_sites_e": {"Dy1": 1.89, "Dy2": 1.88, "Dy3": 1.95, "S1": -1.39, "S2": -1.33, "S3": -1.39, "S4": -1.37}, "mean_basin_volumes_Å3": {"Dy": 15.8, "S": 27.6}}, "structure": {"cell": {"a": 12.82, "b": 3.797, "c": 11.579, "beta": 104.65}, "sites": [["Dy", "2a", 0, 0, 0], ["Dy", "4i", 0.1117, 0, 0.4213], ["Dy", "4i", 0.3001, 0, 0.1878], ["S", "2d", 0, 0.5, 0.5], ["S", "4i", 0.0417, 0, 0.785], ["S", "4i", 0.2592, 0, 0.6473], ["S", "4i", 0.341, 0, 0.9486]], "relaxed_in": "r²SCAN", "starting_structure": "a calculated one from the Materials Project"}, "ground_state": {"method": "r²SCAN", "program": "our DFT code", "energy_above_hull_meV_per_atom": 0, "magnetic_order_without_4f_moments": "none"}, "run_times": {"this_property": ["Our DFT code, r²SCAN single point with Bader charges (12 atoms, 400 k-points): 13 s on 16 vCPUs (AMD EPYC)."]}}